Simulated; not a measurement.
{"formula": "Ba2AuGa5", "space_group": "Cmcm", "property": "optical response and colour of a metal", "method": {"name": "r²SCAN", "program": "dft", "known_error": "In our tests on 21 metals, its reflectance near 633 nm missed the measured one by 4 percentage points in the median, but by 19 to 28 in copper, TiN and AuAl₂, and in an earlier test by 38 in VN."}, "notes": ["The spectrum is that of independent particles, without local fields or spin–orbit coupling. The free electrons' damping isn't calculated, but taken as 0.1 eV. The transitions between bands are smeared by 0.1 eV, and their lifetimes, which would smooth peaks and dips, are left out.", "A reflectance is a flat surface's at normal incidence, and the colour is that of its mirror reflection in daylight. They and ε are means over polarisations. The film is free-standing and has that mean ε, and the sunlight is AM1.5G. The sphere is far smaller than the wavelength, and a value for a range is a mean over photon energy.", "The lowest plasmon is taken as the first energy at which ε₁ rises through zero with an ε₂ under 2, or under 5 if that zero is sharp. The strongest peak of energy loss can lie far higher. Over 8 eV ε₁ often grazes zero, so the plasmon can be many eV wide, and another zero could have counted. Its energy hasn't been tested against measurement."], "caution": "The crystal's structure or ground state is in some doubt; see the notes after the results.", "values": {"unscreened_plasma_energy_of_free_electrons_eV": 2.74, "least_unscreened_plasma_energy_over_polarisations_eV": 1.97, "polarisation_of_plasmon_and_onset": "along a", "lowest_plasmon_eV": 10.89, "interband_onset_eV": null, "reflectance_percent": {"450 nm": 53, "550 nm": 53, "633 nm": 53, "650 nm": 53}, "permittivity_at_633_nm": {"ε1": 4.7, "ε2": 23}, "interband_ε2": {"0.5 eV": 25, "0.75 eV": 28, "1 eV": 24, "1.25 eV": 19, "1.5 eV": 23, "2 eV": 23, "3 eV": 15, "5 eV": 5.4}, "colour_CIELAB": {"L*": 78, "a*": 0, "b*": 0, "C*": 1}, "sunlight_absorbed_by_an_opaque_piece_percent": 47, "daylight_through_a_10_nm_film_percent": 21, "width_of_hyperbolic_range_eV": 0.0, "absorption_of_a_small_sphere_in_water_um2_per_um3": {"400 to 700 nm": 14, "700 to 1350 nm": 4.9}, "mean_interband_ε2_from_800_to_2500_nm": 23}, "structure": {"cell": {"a": 4.391, "b": 19.898, "c": 9.298}, "sites": [["Ba", "4a", 0, 0, 0], ["Ba", "4c", 0, 0.2131, 0.25], ["Au", "4c", 0, 0.5702, 0.25], ["Ga", "4c", 0, 0.4256, 0.25], ["Ga", "8f", 0, 0.1654, 0.6155], ["Ga", "8f", 0, 0.3656, 0.5043]], "relaxed_in": "r²SCAN", "starting_structure": "a guess, made by putting other elements into a known structure and scaling its cell"}, "ground_state": {"method": "r²SCAN", "program": "dft", "energy_above_hull_meV_per_atom": 44, "magnetic_order": "none"}, "notes_on_the_results": {"notes": ["The free electrons' plasma energy is 2.74 eV (3.1 along a, 2.0 along b and 3.0 along c). The plasmon is given for light polarised along a, where the crystal conducts best. That polarisation's ε₁ first rises through zero at 0.58 eV, but with an ε₂ of 21 that is too damped to count as a plasmon. The lowest zero that is sharp, or has little loss, is the plasmon at 10.89 eV.", "Up to 8 eV, the mean ε₂ of the transitions between bands has a local peak of 25 at 1.7 eV. For light polarised along a, the ε₂ of the transitions between bands is already over 1 at 0.3 eV, the lowest energy that is looked at, so no onset is given. A clear window, in which it stays under 1 just above the plasmon, is looked for only where the plasmon lies under 5 eV.", "At 633 nm, by axis, ε is 9.5 + 24i along a, 7.3 + 18i along b and −2.7 + 26i along c. Depending on the polarisation, it reflects 52% along a, 48% along b and 60% along c, a contrast of 12 points.", "The absorption of a small sphere of it in water has no strong, clear peak between 0.5 and 5 eV, but rises to 95 μm² per μm³ by 5 eV. The sphere's plasmon needs ε₁ near −3.5 and a small ε₂.", "From 1.80 eV to 2.62 eV, ε₁ is negative for one polarisation and positive for another, and that is the widest of several such stretches. But to count as hyperbolic it has to be larger in size than ε₂ in both, and no such range is 0.05 eV wide. Within that stretch it comes nearest at 2.24 eV, where ε is 4.3 + 23i along a, 2.3 + 18i along b and −3.7 + 20i along c.", "The remaining notes are on the crystal's structure and ground state.", "The crystal's relaxation moved far from the starting structure."]}, "run_times": {"this_property": ["r²SCAN single point with independent-particle optics (16 atoms, 160 k-points, 80-point k-mesh for the optics, 238 bands, k·p interpolation between the k-points): 71 s on 16 vCPUs (Intel Xeon)."]}}